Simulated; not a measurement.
{"formula": "La4Pd7Au", "space_group": "P-1", "property": "plasma frequency and Fermi velocity", "method": {"name": "r²SCAN", "program": "The DFT code and BoltzTraP2 26.3.1", "known_error": "In our tests on 28 metals, its plasma frequencies missed the measured ones by 13% in the median and were mostly too high, most of all in the magnets Fe and FeSn, at 1.7 and 2.6 times the measured."}, "notes": ["BoltzTraP2 interpolated the bands from 3544 irreducible k-points. The sums over the Fermi surface are at 300 K, without spin–orbit coupling. The plasma frequency is Drude's, unscreened. All electrons are taken to have one mean free path λ, which isn't calculated. Correlations that make electrons heavier are left out."], "values": {"plasma_frequency_eV": 2.22, "rms_fermi_velocity_1e5_m_per_s": 3.01, "resistivity_times_mean_free_path_1e-16_ohm_m2": 33.1, "lowest_plasma_frequency_eV": 1.8, "highest_plasma_frequency_eV": 2.57, "resistivity_times_mean_free_path_along_best_axis_1e-16_ohm_m2": 25.1, "resistivity_times_mean_free_path_along_worst_axis_1e-16_ohm_m2": 48.3}, "structure": {"cell": {"a": 5.742, "b": 5.868, "c": 8.315, "alpha": 72.12, "beta": 87.43, "gamma": 77.63}, "sites": [["La", "2i", 0.1488, 0.4527, 0.7916], ["La", "2i", 0.2579, 0.8885, 0.3562], ["Pd", "1a", 0, 0, 0], ["Pd", "2i", 0.2692, 0.3233, 0.456], ["Pd", "2i", 0.3059, 0.8909, 0.7412], ["Pd", "2i", 0.3389, 0.5545, 0.1183], ["Au", "1d", 0.5, 0, 0]], "relaxed_in": "r²SCAN", "starting_structure": "a calculated one from the Alexandria database"}, "ground_state": {"method": "r²SCAN", "program": "dft", "energy_above_hull_meV_per_atom": 83, "magnetic_order": "none"}, "notes_on_the_results": {"notes": ["The plasma frequency is 2.57 eV at 5° from b, 2.21 at 9° from the normal to the ab plane and 1.80 at 10° from the normal to the bc plane, with a root mean square of 2.22. On their own k-mesh, these sums have 0.45 states per eV and atom at the Fermi level.", "The resistivity times λ is 25.1 × 10⁻¹⁶ Ω m² at 6° from b, 33.4 at 9° from the normal to the ab plane and 48.3 at 11° from a, with a harmonic mean of 33.1."]}, "run_times": {"this_property": ["r²SCAN single point with band energies, 11 runs (12 atoms, 168 k-points): from 17 s (bands at 162 k-points) to 1.8 min (bands at 320 k-points) on 16 vCPUs, summing to 9.7 min.", "BoltzTraP2, band interpolation and Boltzmann transport, 3 runs (12 atoms, 5 bands): from 3 s (162 irreducible k-points) to 5 s (1,284 irreducible k-points) on 4 vCPUs (AMD EPYC), summing to 11 s.", "BoltzTraP2, band interpolation and Boltzmann transport (12 atoms, 5 bands, 3,544 irreducible k-points): 23 s on 32 vCPUs (AMD EPYC).", "Together these used 2.8 vCPU-hours."]}}